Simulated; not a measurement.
{"material": "amorphous As₂₁In₁₇Se₅₃Te₉", "nominal_atomic_percent": {"As": 21.0, "In": 17.0, "Se": 53.0, "Te": 9.0}, "how_its_cells_were_made": "A learned potential (a NEP) cooled 6 melts of about 100 atoms (starting temperature 1200 K) at 0.7 K/ps, under 0.3 GPa, and another, PET-MAD, annealed them. VASP, in r²SCAN+rVV10 without spin, then relaxed each glass's atoms and volume at 0 K. The melts were cooled under a load, which was chosen to bring six trial glasses near their measured densities. So fast a quench leaves more disorder than a real glass has, and the composition may really crystallise or unmix.", "cell": "Number 2 of 5. One cell's values scatter about the glass's.", "atoms_in_the_cell": {"As": 21, "In": 17, "Se": 53, "Te": 9}, "structure": {"method": "A learned potential's quench, last relaxed in r²SCAN+rVV10 by our DFT code.", "cubic_cell_side_angstrom": 14.189, "positions_angstrom": {"As": [[7.65, 1.51, 12.06], [0.39, 13.23, 4.33], [5.31, 8.23, 13.04], [12.4, 12.01, 0.93], [12.87, 13.49, 7.36], [13.5, 2.41, 6.22], [11.59, 12.25, 12.83], [7.86, 8.54, 12.56], [4.26, 6.22, 6.8], [11.64, 5.24, 0.84], [5.03, 5.03, 8.93], [6.68, 11.14, 1.6], [9.0, 12.19, 12.97], [10.27, 12.44, 2.14], [7.46, 1.13, 6.14], [0.43, 2.69, 13.94], [10.07, 8.43, 9.03], [7.91, 5.52, 7.87], [13.96, 9.88, 12.43], [8.63, 11.86, 8.97], [4.24, 6.76, 2.27]], "In": [[13.16, 5.72, 4.42], [6.27, 10.16, 5.76], [0.9, 5.3, 7.93], [3.88, 2.99, 0.53], [9.89, 12.59, 5.54], [7.61, 4.53, 0.66], [2.4, 4.14, 11.3], [4.16, 13.44, 5.01], [11.41, 4.89, 7.57], [3.3, 11.0, 12.66], [2.2, 7.92, 10.29], [9.93, 5.21, 11.61], [1.47, 11.89, 9.64], [9.5, 5.53, 3.82], [5.5, 13.21, 10.33], [2.8, 0.45, 12.08], [6.01, 3.58, 3.68]], "Se": [[7.49, 9.87, 3.42], [1.38, 7.07, 4.35], [5.16, 1.62, 5.63], [4.33, 6.23, 10.87], [2.49, 7.59, 7.51], [0.53, 5.89, 10.53], [1.84, 4.69, 13.92], [13.5, 13.59, 9.58], [5.01, 13.03, 12.91], [1.19, 12.57, 12.44], [13.42, 4.34, 2.12], [8.74, 10.55, 6.89], [4.23, 12.9, 2.44], [7.0, 1.13, 9.79], [14.1, 9.63, 10.04], [13.35, 3.14, 8.51], [7.6, 3.94, 12.18], [3.61, 10.17, 10.16], [9.46, 4.01, 9.1], [12.48, 9.63, 1.25], [3.6, 4.52, 2.93], [10.61, 14.14, 7.54], [0.93, 3.97, 5.38], [3.2, 13.98, 9.39], [7.08, 5.98, 2.88], [10.24, 10.53, 10.23], [9.91, 3.74, 1.81], [1.16, 10.94, 6.86], [4.97, 6.12, 0.02], [2.04, 1.16, 0.79], [11.44, 7.1, 10.51], [8.6, 10.18, 0.21], [8.02, 3.35, 5.36], [6.02, 7.53, 5.91], [11.29, 7.34, 3.52], [6.31, 2.27, 1.43], [8.91, 6.77, 13.72], [7.81, 13.73, 4.36], [4.78, 9.72, 0.68], [1.83, 8.66, 13.08], [0.66, 2.09, 11.58], [13.47, 0.76, 3.0], [11.91, 11.05, 4.67], [1.72, 9.69, 3.29], [11.47, 3.42, 5.36], [13.07, 6.8, 6.99], [4.49, 11.65, 6.77], [8.72, 13.6, 0.69], [1.94, 0.58, 5.1], [4.45, 2.55, 12.16], [9.48, 6.57, 6.38], [6.62, 10.93, 9.82], [11.9, 4.05, 12.91]], "Te": [[11.73, 0.67, 13.24], [10.0, 0.85, 11.08], [11.85, 8.47, 13.14], [3.06, 3.4, 8.5], [10.98, 0.47, 3.39], [7.62, 7.57, 9.59], [1.51, 7.45, 1.86], [12.83, 10.71, 7.01], [1.84, 12.06, 2.16]]}}, "density": {"method": "The volume that VASP's r²SCAN+rVV10 gave after the learned potential's quench.", "known_error": "It was about 4% under the measured density in 32 chalcogenide glasses and films.", "g_per_cm3": 5.15}, "thermal_conductivity": {"method": "Calculated by the harmonic theory of Allen and Feldman, in r²SCAN+rVV10 without spin, by our plane-wave PAW DFT code. That relaxed the cell's atoms again at its volume, to 0.003 eV/Å, and found its force constants by perturbation theory, at 300 eV and Γ. They were interpolated to 4×4×4 wavevectors. The long-ranged forces of the Born charges are left out in this cell, where the filled and empty levels at that k-point, which may be a defect's, lie within 0.5 eV, and the levels there are smeared by 0.05 eV. A mode's diffusivity sums its couplings to the others by the heat flux, and we gave that sum's delta function a Gaussian's standard deviation of 0.37 meV, which is four spacings of the lower half of the modes. The modes have Bose–Einstein statistics, and the structure is frozen at every temperature. Anharmonicity, the long free paths of sound waves, any electrons' heat and a film's interfaces are left out.", "known_error": "It usually reads low, and it failed its check on changes. For about 35 chalcogenide glasses and films at room temperature, it gave a median of about 0.75 of the measured value, and 0.6 to 1.15 for eight in ten. Most bulk selenides read about 0.7, as did Ge₂Sb₂Te₅, the best-measured film, while one laboratory's films and two Te-rich glasses mostly read high. It followed the changes among bulk Ge–Ga–Se glasses, but among like tellurides it did worse than assuming none. Other temperatures are unchecked, and many such glasses soften or crystallise below 600 K.", "at_300_k_w_per_m_k": 0.168, "along_x_y_and_z_at_300_k_w_per_m_k": [0.18, 0.164, 0.16], "by_temperature_w_per_m_k": {"100 K": 0.152, "150 K": 0.161, "200 K": 0.165, "250 K": 0.167, "300 K": 0.168, "400 K": 0.169, "500 K": 0.17, "600 K": 0.17}}, "notes_on_the_results": {"remarks": ["One melt gave no relaxation. The relaxation stalled."]}, "run_times": ["r²SCAN+rVV10 relaxation, perturbation theory and Allen–Feldman sums in our DFT code (100 atoms): 611 s on 16 vCPUs (AMD EPYC)."]}